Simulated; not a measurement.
{"formula": "Mg4Rh2CuAu", "space_group": "R-3m", "property": "Mössbauer parameters", "of": {"nucleus": "197Au"}, "method": {"name": "r²SCAN", "program": "dft", "known_error": "Those of linear gold(I) were 11 to 38% too small, and those of square-planar gold(III) up to 1.9 mm/s off, most of all where the measured one is near zero."}, "notes": ["Spin–orbit coupling is left out, which can move the gradients at and beside Au. In our tests it moved some heavy elements' by next to nothing, and Bi's in Bi₂Se₃ by over half.", "The line was fitted to shifts from −1.47 to +2.45 mm/s, so one outside that range may be further off."], "values": {"sites": {"Au": {"isomer_shift_mm_per_s": null, "quadrupole_splitting_mm_per_s": -0.04}}}, "structure": {"cell": {"a": 4.425, "c": 21.698}, "sites": [["Mg", "6c", 0, 0, 0.1229], ["Mg", "6c", 0, 0, 0.3732], ["Rh", "6c", 0, 0, 0.2505], ["Cu", "3a", 0, 0, 0], ["Au", "3b", 0, 0, 0.5]], "relaxed_in": "r²SCAN", "starting_structure": "a calculated one from the Alexandria database"}, "ground_state": {"method": "r²SCAN", "program": "dft", "energy_above_hull_meV_per_atom": 36, "magnetic_order": "none"}, "notes_on_the_results": {"notes": ["The parameters are for atoms at rest. Velocities are for the γ ray of 77.3 keV. The splitting has the sign of eQVzz, for the ground level's tabulated quadrupole moment Q of +547 mb (Stone, IAEA, INDC(NDS)-0833, 2021).", "At Au the isomer shift comes out as +3.62 mm/s.", "At Au, a coarser mesh of k-points changes the quadrupole splitting by 0.02 mm/s.", "So its gradient, in 10²¹ V/m², isn't given as a value: Vzz = −0.42 along c (towards a neighbouring Mg) and η = 0.", "By Löwdin's projections in the DFT code, Au's d orbitals hold 9.80 electrons, and dxy + dx²−y² − (dxz + dyz)/2 − dz² is 0.00, with z along the axis of Vzz. These counts move charge from anions to cations, so they compare only between sites with like neighbours, and to about 0.03 electron. A positive imbalance makes Vzz more positive, but uneven p orbitals, which aren't counted, often outweigh it.", "The isomer shift is against a source in Pt, from the density at the nucleus by a straight line that is fitted to the measured shifts of 12 sites. It misses those by nearly a fifth of their range, so the shift isn't given as a value."]}, "run_times": {"this_property": ["r²SCAN single point with electric field gradients (8 atoms, 4,000 k-points): 83 s on 4 vCPUs (Intel Xeon).", "r²SCAN single point with electric field gradients on a coarser k-mesh as a check (8 atoms, 1,728 k-points): 58 s on 4 vCPUs (Intel Xeon).", "r²SCAN single point (8 atoms, 864 k-points): 26 s on 4 vCPUs (AMD EPYC).", "Together these used 11 vCPU-minutes."]}}